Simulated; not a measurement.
{"formula": "Na2Cr2SbS6", "space_group": "C2/m", "property": "Bader charges", "method": {"name": "r²SCAN, with Bader's analysis of the density", "program": "our DFT code", "known_error": "In our tests on over 100 crystals, our DFT code's and VASP's mean charges of an element differed by 0.01 e in the median, and by about 0.3 e at most, in perchlorates, where our DFT code's match a calculation with all the electrons."}, "notes": ["A Bader charge is not an oxidation state: in a salt it's usually smaller, and in an alloy it also counts how the atoms share the space.", "Our own script averages the atoms' charges, and gives any maximum of the density on a bond between two like atoms of a non-metal or metalloid to those atoms.", "The values leave out spin–orbit coupling.", "The remaining notes are on the crystal's structure and ground state.", "r²SCAN can choose the wrong magnetic order, or give one to a crystal that really has none."], "caution": "The crystal's structure or ground state is in some doubt; see the notes after the results.", "structure": {"cell": {"a": 6.246, "b": 10.944, "c": 6.932, "beta": 106.94}, "sites": [["Na", "4g", 0, 0.1617, 0], ["Cr", "4h", 0, 0.3327, 0.5], ["Sb", "2c", 0, 0, 0.5], ["S", "4i", 0.2893, 0, 0.2963], ["S", "8j", 0.2405, 0.1783, 0.7011]], "relaxed_in": "r²SCAN", "starting_structure": "a calculated one from the Alexandria database"}, "values": {"mean_charges_e": {"Na": 0.87, "Cr": 1.42, "Sb": 1.5, "S": -1.01}, "mean_basin_volumes_Å3": {"Na": 9.5, "Cr": 9.8, "Sb": 16.9, "S": 28.3}}, "ground_state": {"method": "r²SCAN", "program": "our DFT code", "energy_above_hull_meV_per_atom": 1, "magnetic_order": "ferromagnetic", "kind_of_order_is_decided_in_this_method": false}, "notes_on_the_results": {"notes": ["The remaining notes are on the crystal's structure and ground state.", "The magnetic order is undecided, since the lowest states are too close to rank with confidence.", "Without a U, the gap in r²SCAN of a compound with moments on an open d shell can be several times too narrow."]}, "run_times": {"this_property": ["Our DFT code, r²SCAN single point with Bader charges (11 atoms, 192 k-points, spin-polarised): 20 s on 16 vCPUs (Intel Xeon)."]}}